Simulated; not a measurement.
{"formula": "Na2Ca2IrO6", "space_group": "C2/m", "property": "band gap", "method": {"name": "HSE06, without phonons or spin–orbit coupling", "program": "dft", "known_error": "In our one test on a magnet of a 4d or 5d metal HSE06's gap was about 2 eV wider than the measured one, and in 44 magnetic insulators of 3d metals it missed by 0.7 eV on average."}, "notes": ["Whether the gap is direct is judged in the zone of the magnetic cell, which is twice as large as the crystal's primitive cell and folds its bands.", "Spin–orbit coupling, which is left out, may change this gap.", "The remaining notes are on the crystal's structure and ground state.", "The magnetic orders were compared without spin–orbit coupling, which is strong on Ir, and can change which is lowest.", "r²SCAN can choose the wrong magnetic order, or give one to a crystal that really has none."], "values": {"band_gap_eV": 2.38, "gap_type": "indirect", "least_direct_gap_eV": 2.41, "band_gap_with_spin_orbit_eV": null}, "structure": {"cell": {"a": 5.774, "b": 9.678, "c": 5.774, "beta": 106.97}, "sites": [["Na", "4g", 0, 0.1561, 0], ["Ca", "4h", 0, 0.3377, 0.5], ["Ir", "2c", 0, 0, 0.5], ["O", "4i", 0.2162, 0, 0.2978], ["O", "8j", 0.1973, 0.1461, 0.6973]], "relaxed_in": "r²SCAN", "starting_structure": "a calculated one from the Alexandria database"}, "ground_state": {"method": "r²SCAN", "program": "dft", "energy_above_hull_meV_per_atom": 55, "band_gap_eV": 1.15, "band_gap_with_spin_orbit_eV": 0.96, "magnetic_order": "antiferromagnetic"}, "notes_on_the_results": {"notes": ["HSE06 with spin–orbit coupling isn't set up here for magnets. The change that the coupling makes in r²SCAN would leave a gap of 2.18 eV, but what it does to this partly filled shell there needn't hold in HSE06."]}, "run_times": {"this_property": ["HSE06 single point with band energies (22 atoms, 30 k-points, bands at 7 k-points, spin-polarised): 1.9 min on 16 vCPUs (Intel Xeon)."]}}